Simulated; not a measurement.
{"formula": "C6H6AgClO4", "space_group": "Cmcm", "property": "magnetic ground state among collinear orders", "method": {"name": "r²SCAN+rVV10", "program": "dft", "known_error": "On insulators without a U in our tests, it told rightly whether a magnet has a net moment or is an antiferromagnet in 124 of 135, missed measured ordered moments by 0.4 μB on average, and gave an order to 9 of 22 that really have none. Its competing phases and elements may have used one too. Put on one zero, their energies agreed within 0.13 meV per atom in nine of ten, but about one magnetic run in fifty ended in another state."}, "notes": ["r²SCAN+rVV10 puts Cu's and Ag's filled d levels too high, so such a compound's gap is typically 0.6 to 1.1 eV too narrow, and can close."], "values": {"magnetic_order": "none", "kind_of_order_is_decided_in_this_method": true, "net_moment_μB_per_formula_unit": 0.0}, "structure": {"cell": {"a": 7.779, "b": 7.714, "c": 11.773}, "sites": [["Ag", "4c", 0, 0.0291, 0.25], ["H", "8e", 0.319, 0, 0], ["H", "16h", 0.1602, 0.2139, 0.6164], ["C", "8e", 0.1798, 0, 0], ["C", "16h", 0.0904, 0.1169, 0.5682], ["O", "8f", 0, 0.3329, 0.15], ["O", "8g", 0.1515, 0.5533, 0.25], ["Cl", "4c", 0, 0.4439, 0.25]], "relaxed_in": "r²SCAN+rVV10", "starting_structure": "a measured one from the Crystallography Open Database"}, "ground_state": {"method": "r²SCAN+rVV10", "program": "dft", "energy_above_hull_meV_per_atom": 669}, "notes_on_the_results": {"notes": ["No moments survive from a start with parallel spins."]}}